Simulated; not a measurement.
{"formula": "Sr3FeMoO7", "space_group": "I4mm", "property": "band gap", "method": {"name": "HSE06, without phonons or spin–orbit coupling", "program": "dft", "known_error": "In our tests on 44 magnetic insulators of 3d metals, HSE06 missed the measured gap, mostly an edge of absorption, by 0.7 eV on average, and was usually too wide."}, "notes": ["Those differ slightly, which adds to the error of any difference between the runs, and can by itself fail a check.", "Whether the gap is direct is judged in the zone of the magnetic cell, which is twice as large as the crystal's primitive cell and folds its bands.", "An atomic sphere holds only a third to three quarters of a 4d or 5d ion's spin.", "The remaining notes are on the crystal's structure and ground state.", "The gap in r²SCAN+U may be too narrow, but a U on Mo or W can also open a gap in a crystal that is really a metal.", "r²SCAN+U can choose the wrong magnetic order, or give one to a crystal that really has none."], "caution": "Some of these results are doubtful; see the notes after them.", "structure": {"cell": {"a": 3.968, "c": 20.563}, "sites": [["Sr", "2a", 0, 0, 0], ["Sr", "2a", 0, 0, 0.1684], ["Sr", "2a", 0, 0, 0.3666], ["Fe", "2a", 0, 0, 0.5765], ["Mo", "2a", 0, 0, 0.7786], ["O", "2a", 0, 0, 0.4817], ["O", "2a", 0, 0, 0.6897], ["O", "2a", 0, 0, 0.8737], ["O", "4b", 0, 0.5, 0.0875], ["O", "4b", 0, 0.5, 0.2818]], "relaxed_in": "r²SCAN+U (U = 2.5 eV on Fe and 2.7 eV on Mo)", "starting_structure": "a calculated one from the Materials Project"}, "values": {"band_gap_eV": 1.34, "gap_type": "indirect, but nearly direct", "least_direct_gap_eV": 1.37, "sizes_of_the_largest_moments_within_atomic_spheres_μB": {"Fe": 3.91, "Mo": 0.41, "O": 0.16}}, "ground_state": {"method": "r²SCAN+U", "program": "dft", "energy_above_hull_meV_per_atom": 5, "band_gap_eV": 1.06, "magnetic_order": "antiferromagnetic"}, "notes_on_the_results": {"notes": ["HSE06 can hold up moments and open a false gap in a compound of a 4d or 5d metal that is really a metal, as many ruthenates and molybdates are."]}, "run_times": {"this_property": ["HSE06 single point with band energies (24 atoms, 20 k-points, bands at 5 k-points, spin-polarised): 2.0 min on 16 vCPUs (AMD EPYC).", "PBEsol+U single point, 2 runs (24 atoms, 15 k-points, spin-polarised): 15 to 22 s each on 4 vCPUs (AMD EPYC).", "PBEsol+U search for the lowest filling of the orbitals (24 atoms, 15 k-points, spin-polarised, light settings): 1.8 min on 4 vCPUs (AMD EPYC).", "HSE06 single point with band energies (24 atoms, 20 k-points, bands at 5 k-points, spin-polarised): 5.5 min on 16 vCPUs (AMD EPYC).", "Together these used 2.2 vCPU-hours."]}}